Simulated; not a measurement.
{"reaction": "Zn(tBu)2 → Zn(tBu) + tBu", "what": "Loss of tBu from bis(tert-butyl)zinc as a radical, in the gas", "ligands": {"tBu": "tert-butyl"}, "about": "Each species is calculated as one uncharged molecule in vacuum, in its lowest form found, whatever its form in a real solid, liquid or vapour. Molecules are chosen to fill series, and some have never been made.", "series": ["Loss of tBu from M(tBu)2 as a radical, in the gas", "Loss of X from ZnX2 as a radical, in the gas", "Loss of tBu from Zn(tBu)Z as a radical, in the gas"], "method": {"program": "The DFT code, in Gaussian basis sets, with all electrons and scalar relativity (X2C).", "structures": "Shapes, conformers and spins were searched with the learned potential OrbMol-v2. The lowest few of each spin were then relaxed in PBE0-D3(BJ), which also gave the harmonic vibrations. That used x2c-TZVPPall on C and H, and the energies' basis on other atoms.", "energies": "Single points on those structures, each with a search for lower electronic states, in x2c-TZVPPall (quadruple zeta from K on) with added diffuse functions, and with no counterpoise correction. Open shells are unrestricted, and so is a singlet where that lowers it. Each species has the spin that is lowest in ωB97M-V, which is the main method. ωB97M(2) is a double hybrid.", "CCSD(T)": "On restricted Hartree–Fock orbitals, in x2c-TZVPPall, plus MP2's change on going to x2c-QZVPPall with added diffuse functions. Hf to Hg instead have cc-pwCVTZ-PP and cc-pwCVQZ-PP, with core potentials. The valence is correlated, with any shells just under it, and the rest is frozen. It isn't extrapolated to a complete basis.", "thermal_terms": "An ideal gas at 1 bar, of rigid rotors with PBE0-D3(BJ)'s unscaled harmonic vibrations. The entropy of modes under about 100 cm⁻¹ is damped by Grimme's formula. Only one conformer counts, so entropies and free energies of floppy molecules are rough. All the methods share these terms, and the spin–orbit shift.", "charges_and_bond_orders": "Intrinsic charges and spin populations come from the DFT code's own form of intrinsic atomic orbitals, and bond orders are Wiberg–Mayer indices in similar orbitals.", "spin_orbit_coupling": "Only degenerate radicals' first-order lowering is counted, from their PBE0 orbitals, or for a free atom from the DFT code's built-in PBE atom."}, "check_against_measurements": "Bonds like this one missed the check: ωB97M-V puts the first bonds of ZnEt2, CdMe2 and HgMe2 15 to 26% over their measured values, and CCSD(T) is high too. On 36 measured main-group bond enthalpies (nearly all to H, halogens or alkyls, and none of them to Ga or In), ωB97M-V is off by a mean of 10 kJ/mol (3.1%), and passes the marks that were set beforehand.", "check_of_the_search": "Of 139 random reactions that were searched again, with 2.5 times the effort and other random starts, 0 of 263 species and 2 of 32 saddles came out over 4 kJ/mol lower. The largest fall in a barrier was 41 kJ/mol (13%). The reaction enthalpies moved by a mean of 0.1 kJ/mol (0.04%). That leaves out 1 whose repeat hadn't ended.", "products_less_reactants": {"enthalpy_at_298_K_kJ_per_mol": {"ωB97M-V": 231.9, "PBE0-D3(BJ)": 211.7, "r²SCAN-D4": 202.4, "ωB97M(2)": 245.0, "CCSD(T)": 255.5}, "agreement": "The 5 values agree on its sign. They span 53 kJ/mol, or 23% of ωB97M-V's.", "its_parts_kJ_per_mol": {"ωB97M-V electronic energy": 241.9, "spin–orbit shift": 0.0, "PBE0-D3(BJ) zero-point energy": -12.5, "heating to 298 K": 2.6}, "PBE0-D3(BJ)_entropy_at_298_K_J_per_mol_K": 197, "ωB97M-V_Gibbs_energy_at_1_bar_kJ_per_mol": {"298 K": 173, "500 K": 131, "700 K": 90}, "D3(BJ)_dispersion's_part_of_PBE0's_value_kJ_per_mol": 12.4}, "the_broken_bond_in_PBE0-D3(BJ)": {"ligand": "tBu", "distances_Å": {"Zn–C": 1.967}, "bond_order": 0.5, "relaxed_force_constant_N_per_m": 196, "ligand's_intrinsic_charge_e": -0.56, "ligand's_Bader_charge_e": -0.39, "electronic_energy_to_part_the_unrelaxed_fragments_kJ_per_mol": 270, "their_relaxation_afterwards_kJ_per_mol": {"the rest": -8, "the ligand": -40}}, "ceilings_on_the_rate": {"method": "A rough ceiling, as no path was searched: the equilibrium constant, times the rate at which the two products would rejoin if every collision of hard spheres 5 Å across did so, and at most kT/h. A barrier to rejoining, a change of spin or the need to line up makes the real rate lower, perhaps by powers of ten. It's the forward rate alone, in the high-pressure limit, so a small molecule at a reactor's pressure can be far slower, and a surface far faster. The rates aren't checked against measurements, and an error of 10 kJ/mol changes one 8-fold at 300 °C. The methods share their entropies, whose error can be tenfold too, and isn't in the spread.", "200 °C": {"log10_of_the_rate_per_s": {"ωB97M-V": -5.3, "PBE0-D3(BJ)": -3.1, "r²SCAN-D4": -2.1, "ωB97M(2)": -6.8, "CCSD(T)": -8.0}, "spread_across_methods_in_powers_of_ten": 5.9, "in_ωB97M-V": {"set_by": "the products' parting", "ΔH_kJ_per_mol": 230, "log10_of_the_prefactor_of_exp(−ΔH/RT)_per_s": 20.1}}, "300 °C": {"log10_of_the_rate_per_s": {"ωB97M-V": -0.9, "PBE0-D3(BJ)": 1.0, "r²SCAN-D4": 1.8, "ωB97M(2)": -2.1, "CCSD(T)": -3.0}, "spread_across_methods_in_powers_of_ten": 4.8, "in_ωB97M-V": {"set_by": "the products' parting", "ΔH_kJ_per_mol": 229, "log10_of_the_prefactor_of_exp(−ΔH/RT)_per_s": 20.0}}, "400 °C": {"log10_of_the_rate_per_s": {"ωB97M-V": 2.3, "PBE0-D3(BJ)": 3.8, "r²SCAN-D4": 4.6, "ωB97M(2)": 1.3, "CCSD(T)": 0.4}, "spread_across_methods_in_powers_of_ten": 4.1, "in_ωB97M-V": {"set_by": "the products' parting", "ΔH_kJ_per_mol": 228, "log10_of_the_prefactor_of_exp(−ΔH/RT)_per_s": 20.0}}}, "species": [{"species": "Zn(tBu)2", "name": "bis(tert-butyl)zinc", "formula": "C8H18Zn", "spin": "singlet", "starts_relaxed": {"by the learned potential": 32, "by DFT, until clearly higher": 1}, "in_PBE0-D3(BJ)": {"bonds_to_the_centre": [{"ligand": "tBu", "count": 2, "distances_Å": {"Zn–C": 1.967}, "bond_order": 0.5, "relaxed_force_constant_N_per_m": 196, "ligand's_intrinsic_charge_e": -0.56}], "angles_degrees": {"C–Zn–C": [180]}, "centre's_charge_e": {"intrinsic": 1.1, "Bader": 0.78}, "dipole_moment_D": 0.0, "highest_filled_level_eV": -5.98, "orbital_gap_eV": 5.61, "zero_point_energy_kJ_per_mol": 630.9, "entropy_at_298_K_J_per_mol_K": 467, "strongest_harmonic_infrared_bands_[cm⁻¹,km/mol]": [[836, 34], [1497, 59], [2981, 467], [3064, 167], [3098, 172]], "atoms_Å": "Zn 0.000 0.000 0.000; C -1.372 -2.511 0.227; C -1.238 -1.184 0.968; C -2.611 -0.525 1.063; C -0.712 -1.447 2.375; H -2.064 -3.178 0.762; H -0.417 -3.038 0.147; H -1.767 -2.384 -0.784; H -2.579 0.424 1.605; H -3.311 -1.180 1.603; H -3.048 -0.331 0.080; H -1.401 -2.108 2.922; H -0.616 -0.529 2.961; H 0.265 -1.939 2.367; C 1.984 2.073 0.024; C 1.238 1.184 -0.966; C 2.249 0.349 -1.746; C 0.462 2.065 -1.941; H 2.577 1.494 0.737; H 1.307 2.713 0.598; H 2.680 2.737 -0.509; H 2.851 -0.289 -1.092; H 2.947 1.003 -2.289; H 1.770 -0.295 -2.488; H -0.077 1.479 -2.690; H -0.266 2.704 -1.433; H 1.150 2.729 -2.485"}}, {"species": "Zn(tBu)", "name": "(tert-butyl)zinc", "formula": "C4H9Zn", "spin": "doublet", "⟨S²⟩_in_ωB97M-V": 0.762, "starts_relaxed": {"by the learned potential": 16, "by DFT, until clearly higher": 1}, "in_PBE0-D3(BJ)": {"bonds_to_the_centre": [{"ligand": "tBu", "count": 1, "distances_Å": {"Zn–C": 2.136}, "bond_order": 0.5, "relaxed_force_constant_N_per_m": 40, "ligand's_intrinsic_charge_e": -0.4}], "centre's_charge_e": {"intrinsic": 0.4, "Bader": 0.22}, "centre's_intrinsic_spin_population": 0.39, "dipole_moment_D": 0.88, "highest_filled_level_eV": -4.84, "orbital_gap_eV": 2.79, "zero_point_energy_kJ_per_mol": 312.4, "entropy_at_298_K_J_per_mol_K": 350, "strongest_harmonic_infrared_bands_[cm⁻¹,km/mol]": [[1125, 99], [1388, 25], [2982, 202], [3071, 52], [3111, 66]], "atoms_Å": "Zn 0.000 0.000 0.000; C -2.016 0.405 -2.111; C -1.056 1.283 -1.342; C -1.775 2.305 -0.491; C -0.020 1.918 -2.242; H -2.593 1.014 -2.823; H -1.500 -0.364 -2.691; H -2.737 -0.091 -1.457; H -2.491 1.843 0.192; H -1.084 2.910 0.100; H -2.341 2.996 -1.134; H 0.703 2.517 -1.682; H 0.532 1.177 -2.824; H -0.511 2.593 -2.960"}}, {"species": "tBu", "name": "tert-butyl radical", "formula": "C4H9", "smiles": "C[C](C)C", "spin": "doublet", "⟨S²⟩_in_ωB97M-V": 0.754}], "run_times": ["search over shapes, conformers and spins, with the learned potential OrbMol-v2, 3 runs (13 to 27 atoms): 9 to 154 s each on 4 vCPUs (AMD EPYC, Intel Xeon).", "PBE0-D3(BJ) relaxations and vibrations, in the DFT code (27 atoms): 123 s on 16 vCPUs (AMD EPYC).", "single points in four functionals, with PBE0's charges and bond orders, in the DFT code (27 atoms): 121 s on 16 vCPUs (AMD EPYC).", "PBE0-D3(BJ) relaxations and vibrations, in the DFT code, 2 runs (13 to 14 atoms): 42 to 190 s each on 4 vCPUs (AMD EPYC).", "single points in four functionals, with PBE0's charges and bond orders, in the DFT code, 2 runs (13 to 14 atoms): 39 to 126 s each on 4 vCPUs (AMD EPYC).", "CCSD(T) in a triple-zeta basis, and MP2 in a quadruple-zeta one, in the DFT code (27 atoms): 35 s on one H200.", "CCSD(T) in a triple-zeta basis, and MP2 in a quadruple-zeta one, in the DFT code (14 atoms): 580 s on 16 vCPUs (AMD EPYC).", "CCSD(T) in a triple-zeta basis, and MP2 in a quadruple-zeta one, in the DFT code (13 atoms): 83 s on 8 vCPUs (AMD EPYC).", "PBE0-D3(BJ) single points of the two unrelaxed fragments, in the DFT code (14 atoms): 17 s on 8 vCPUs (Intel Xeon)."]}